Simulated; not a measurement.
{"property": "capture of carriers at a defect's level", "host": "α-quartz SiO₂", "formula": "SiO2", "space_group": "P3_221", "defect": "Sn on a site of Si next to an interstitial Cu", "symbol": "Sn_Si–Cu_i", "level": "(+2/+1)", "series": ["Capture at the levels of Sn_Si–Cu_i in α-quartz SiO₂", "Capture at the (+2/+1) level of Sn_Si in α-quartz SiO₂, alone and with a neighbouring defect", "Capture at the (+2/+1) level of Cu_i in α-quartz SiO₂, alone and with a neighbouring defect"], "method": "Every value is calculated by DFT, and not measured, in our plane-wave PAW DFT code. Each is under its method's name: the screened hybrid HSE06; DD-r²SCAN, which is r²SCAN with a share of 1/ε∞ = 0.417 of unscreened exact exchange; the middle-range hybrid HISS; or plain r²SCAN, whose gap is too narrow. The cell has 144 sites, on r²SCAN's lattice, with one mean-value k-point and smooth cutoffs centred on 510 eV (HSE06 and HISS) and 540 eV (DD-r²SCAN and r²SCAN). Each charge's start came from a search of many sites, shapes and spins in r²SCAN and HSE06, on an earlier build. HSE06 relaxed those starts. To find two states that a downhill path joins, one charge's structure is then given the other charge and relaxed. Each method relaxed both states at those spins, and followed each along the line through the minima, with closed shells kept unpolarised. Lower electronic states were searched for at both minima's structures, and not at the other points. The points take a looser SCF tolerance than the default, which moved a test's energy by under 0.2 meV. Where the carrier leaves its orbital on the defect, the difference of the two curves is extended as a straight line. Levels have Kumagai and Oba's correction (Phys. Rev. B 89, 195205), and count from that method's own band edges. The ions beyond the cell are added, as a second vibration that a point charge displaces, to the relaxation energies, Huang–Rhys factors, light, barriers and cross-sections. Cross-sections follow Alkauskas, Yan and Van de Walle (Phys. Rev. B 90, 075202), on each method's anharmonic curves. All take HSE06's electron–phonon coupling with the bands within 26 meV of the edge, uncorrected for the cell's charge, and a point charge's Sommerfeld factor at HSE06's harmonic mean mass. That analysis is by our own code. There is no spin–orbit coupling, dispersion term, vibrational entropy or narrowing of the gap by vibrations.", "lab_check": {"result": "This kind missed most of the marks that were set before it was compared with measurements. Only its levels passed. The figures are HSE06's, mostly for Si, Ge and GaN, and no gate oxide or silicon nitride was checked.", "levels": "Passed in HSE06 and DD-r²SCAN, and missed in the other two. 55 of 57 were found, and missed by 0.13 eV on average (10% of the gap), and by up to 0.67. DD-r²SCAN's missed by 0.13, HISS's by 0.18 and r²SCAN's by 0.28. Differences within a host missed by 0.14 eV, which is 90% of their mean size, though those over 0.2 eV had the right sign in 93% of pairs. The only three in oxides (Ga₂O₃ and ZnO) were all about 0.4 eV too shallow (34 to 71% of their depth). HSE06's gaps of GaN and AlN are 8% too narrow, and the other hybrids' 5 to 16% too wide. Oxides' gaps may be further off.", "relaxation_energies": "Missed. 20 were too large by 0.17 eV on average (53% of the measured mean), as an offset and not a factor, and the other hybrids' were larger still. In GaN about 0.07 eV of that comes from how the measured ones are defined. Changes within a host were good to 28%, and those over 0.1 eV had the right sign in 96% of pairs. Ten phonon energies were 37% too low, largely as they leave out the ions beyond the cell.", "light": "Missed. All 16 energies were too low, by 0.45 eV on average (17%; DD-r²SCAN's missed by 12% and HISS's by 11%) and by up to 1.3 in ZnO, though changes over 0.2 eV within a host all had the right sign. Ten widths in GaN were within 11% on average, but their order was unreliable.", "cross_sections": "Missed badly. 30 of 44 got a value. The 16 that release under three times their relaxation energy were off by a median factor of 10, and by up to 10⁵. The other 14 were off by a median factor of about 6,000, and by up to 10¹⁰ or more, nearly all too low, as were all 7 at attractive centres.", "barriers": "Missed. The cross-sections' own had a value for only 11, which missed by 0.02 eV on average, or as much as their size. Of the 16 classical barriers on the curves, 8 were under 0.1 eV, and the rest were 0.12 to 2.3 eV. So a high barrier or a small cross-section here doesn't show that the real capture is slow."}, "known_error": "A random sample, of 69 levels of 25 defects, was repeated in HSE06 in a cell about twice as large, at one k-point. In gaps over 2 eV the levels moved by 0.3% of the gap on average, the relaxation energies by 1.5% of their mean and the barriers by 5% of theirs. In narrower gaps those were 1.3%, 7% and 27%, the last mostly in a few cases. Cross-sections typically moved under twofold, but at worst by over 10⁵ (in Ge). By the later, fuller set of those repeats, about one in nine distances between the minima, and one in seven Huang–Rhys factors, moved by 10% or more. Searching 26 crossings in all coordinates changed their barriers by about 20% of their mean, and lowered 5 by over 0.1 eV. In a small cell, VASP's HSE06 repeated 172 sums of the two relaxation energies to 0.3% of their mean in the wider gaps, and to 0.5% in the narrower. In one more it ended in another electronic state, and was 55% higher. A barrier that rests on an extended curve is rough. Searching 61 defects again, with three times the random moves, found a lower state at 7 of their 183 stable charges (4%).", "definitions": "Q is the mass-weighted distance along the straight line from the higher charge's minimum (x = 0) to the lower's (x = 1). A charge's relaxation energy is its energy at the other's structure above its own minimum. Its phonon energy is from the cell's curvature along Q about that minimum, and its Huang–Rhys factor counts the phonons in its relaxation. A barrier on the curves is the least classical energy at which the two states meet, with the carrier at its band's edge. Tunnelling or a crossing off the line can make a real activation energy far lower, and a repulsive centre's field adds to it. Marcus's is (released − λ)²/4λ, for the mean relaxation energy λ, where the two are within twofold. A capture is inverted if it releases more than the final charge's relaxation energy. Light's energies are vertical ones, between the level and that band's edge. They're given where they lie in the gap and both charges keep the carrier on the defect, and don't show that it glows. A width is at half height, for a Gaussian. It takes one vibration along the line for all those in the cell, and so is narrower than they would give wherever soft and stiff ones both take part. A cross-section is for direct capture by many phonons alone, into one final structure, and is the coefficient over √(3kT/m), with the density-of-states mass. It leaves out capture through excited or hydrogen-like states, other vibrations, Auger capture and light, so a real one can be far larger. The carrier is taken to be in its band, though many oxides trap holes by themselves. A host's atom between the sites, with an empty site beside it, has sometimes just swung aside by about 1 Å, with its bonds whole. A small v is a vacancy.", "notes_with_values_in_HSE06_unless_they_name_another_method": ["Some of these results are doubtful; see the notes after them."], "band_gap_eV": {"HSE06": 7.82, "DD-r²SCAN": 10.58, "HISS": 8.97, "r²SCAN": 6.61}, "level_above_valence_band_eV": {"HSE06": 1.66, "DD-r²SCAN": 3.69, "HISS": 2.21, "r²SCAN": 0.82}, "distance_between_the_minima_u½Å": {"HSE06": 8.09, "DD-r²SCAN": 7.75, "HISS": 8.07, "r²SCAN": 15.04}, "longest_move_of_an_atom_Å": {"HSE06": 0.86, "DD-r²SCAN": 0.81, "HISS": 0.85, "r²SCAN": 1.73}, "part_of_each_relaxation_energy_from_ions_beyond_the_cell_eV": 0.33, "states": [{"charge": 2, "net_spin_μB": 1, "structure_in_HSE06": "One Cu lies between the sites, with 4 O at 1.87 to 2.22 Å. One Sn lies 0.42 Å from a 4-fold site of Si, with 4 O at 1.86 to 2.01 Å. Those two atoms are 2.99 Å apart.", "relaxation_is_a_rough_one_from_an_extended_curve_in": "r²SCAN", "relaxation_energy_eV": {"HSE06": 1.35, "DD-r²SCAN": 1.44, "HISS": 1.43, "r²SCAN": 1.23}, "phonon_energy_meV": {"HSE06": 19, "DD-r²SCAN": 19, "HISS": 19, "r²SCAN": 20}, "Huang_Rhys_factor": {"HSE06": 57.0, "DD-r²SCAN": 61.0, "HISS": 60.0, "r²SCAN": 48.0}}, {"charge": 1, "net_spin_μB": 0, "structure_in_HSE06": "One Cu lies between the sites, with 4 O at 2.08 to 2.12 Å and 1 Si at 2.69 Å. One Sn lies 0.41 Å from a 4-fold site of Si, with 4 O at 1.88 to 1.95 Å. Those two atoms are 2.90 Å apart.", "relaxation_energy_eV": {"HSE06": 1.32, "DD-r²SCAN": 1.42, "HISS": 1.42, "r²SCAN": 1.21}, "phonon_energy_meV": {"HSE06": 11, "DD-r²SCAN": 12, "HISS": 12, "r²SCAN": 11}, "Huang_Rhys_factor": {"HSE06": 90.0, "DD-r²SCAN": 93.0, "HISS": 95.0, "r²SCAN": 86.0}}], "electron_capture": {"reaction": "Sn_Si–Cu_i(+2) + e⁻ → Sn_Si–Cu_i(+1)", "centre": "attractive", "energy_released_eV": {"HSE06": 6.16, "DD-r²SCAN": 6.89, "HISS": 6.76, "r²SCAN": 5.79}, "barrier_rests_on_an_extended_curve_in": "HSE06, DD-r²SCAN and HISS", "barrier_on_the_curves_eV": {"HSE06": "over 2.5", "DD-r²SCAN": "over 2.5", "HISS": "over 2.5", "r²SCAN": "not found, as the level stops moving"}, "Marcus's_barrier_eV": {"HSE06": "over 2.5", "DD-r²SCAN": "over 2.5", "HISS": "over 2.5", "r²SCAN": "over 2.5"}, "emitted_light_eV": {"HSE06": 4.85, "DD-r²SCAN": 5.46, "HISS": 5.34, "r²SCAN": 4.58}, "its_width_at_0_K_eV": {"HSE06": 0.52, "DD-r²SCAN": 0.54, "HISS": 0.53, "r²SCAN": 0.49}, "absorbed_light_that_frees_the_carrier_eV": {"HSE06": 7.51, "DD-r²SCAN": 8.33, "HISS": 8.19}, "doubts_on_the_cross_section": "In HSE06 the capture releases over three times its relaxation energy, where one vibration gives far too little, and other routes usually take over. An attractive centre often captures much faster through its hydrogen-like states.", "direct_multiphonon_cross_section_at_300_K_cm²": {"HSE06": "under 1e-24", "DD-r²SCAN": "under 1e-24", "HISS": "under 1e-24"}, "in_HSE06": {"coupling_eV_per_u½Å": 0.026, "coupling_taken_at": "Sn_Si–Cu_i(+1)", "Sommerfeld_factor_at_300_K": 51.0}}, "hole_capture": {"reaction": "Sn_Si–Cu_i(+1) + h⁺ → Sn_Si–Cu_i(+2)", "centre": "repulsive", "energy_released_eV": {"HSE06": 1.66, "DD-r²SCAN": 3.69, "HISS": 2.21, "r²SCAN": 0.82}, "barrier_rests_on_an_extended_curve_in": "HSE06, DD-r²SCAN, HISS and r²SCAN", "barrier_on_the_curves_eV": {"HSE06": 0.03}, "Marcus's_barrier_eV": {"HSE06": 0.02, "DD-r²SCAN": 0.89, "HISS": 0.11, "r²SCAN": 0.03}, "emitted_light_eV": {"HSE06": 0.31, "DD-r²SCAN": 2.25, "HISS": 0.79}, "its_width_at_0_K_eV": {"DD-r²SCAN": 0.52, "HISS": 0.52}, "absorbed_light_that_frees_the_carrier_eV": {"HSE06": 2.98, "DD-r²SCAN": 5.12, "HISS": 3.63, "r²SCAN": 2.03}, "doubts_on_the_cross_section": "The coupling along the line is very weak, as it is where symmetry forbids it, so other vibrations, or a band just past the edge, may carry the capture. A point charge overstates the repulsion of so heavy or weakly screened a carrier.", "direct_multiphonon_cross_section_at_300_K_cm²": {"HSE06": "under 1e-24", "DD-r²SCAN": "under 1e-24", "HISS": "under 1e-24"}, "in_HSE06": {"coupling_eV_per_u½Å": 0.0015, "coupling_taken_at": "Sn_Si–Cu_i(+2)", "Sommerfeld_factor_at_300_K": 4.2e-10}}, "agreement_between_methods": {"the_level_lies": {"in the gap's lower half": "HSE06, DD-r²SCAN, HISS and r²SCAN"}, "the_lower_barrier_on_the_curves_is": {"the hole's": "HSE06, DD-r²SCAN and HISS"}, "the_electron's_capture_is": {"inverted": "HSE06, DD-r²SCAN, HISS and r²SCAN"}, "the_hole's_capture_is": {"inverted": "HSE06, DD-r²SCAN and HISS", "not inverted": "r²SCAN"}, "range_of_λ_among_the_hybrids_as_percent_of_its_mean": 7}, "atoms_in_HSE06": {"orbital_that_takes_the_carrier": "By Löwdin's projections at x = 0.5 and one k-point, which can make like atoms differ, it has 78% on Cu1 (mostly d), 6% on O3 (mostly p) and 6% on O5 (mostly p), and 0% on the half of the atoms that is furthest from the defect.", "bonds_and_near_distances_that_change_most_Å_from_+2_to_+1": ["O6–Cu1 2.224 → 3.349", "O7–Cu1 2.505 → 2.080", "O3–Cu1 1.874 → 2.092", "O4–Cu1 1.908 → 2.123", "O3–Sn1 2.006 → 1.952", "Si1–O6 1.667 → 1.616"], "columns": "atom | place at x = 0, in Å from the defect's middle | move to x = 1, in Å | moments at x = 0 and 1, in μB | Bader charges likewise", "nearest_atoms": ["Cu1 | 1.42 -0.12 -0.44 | 0.05 0.28 0.81 | 0.78 0.00 | 1.33 0.73", "Sn1 | -1.42 0.12 0.44 | -0.01 0.01 -0.09 | 0.00 0.00 | 2.60 2.62", "O1 | -2.44 1.48 1.21 | 0.00 0.03 -0.09 | 0.00 0.00 | -1.43 -1.46", "O2 | -2.46 -1.23 -0.35 | -0.01 -0.01 -0.05 | 0.00 0.00 | -1.44 -1.45", "O3 | -0.13 0.82 -0.92 | 0.05 -0.04 0.03 | 0.06 0.00 | -1.44 -1.48", "O4 | 3.09 -1.01 -0.22 | 0.05 0.04 -0.07 | 0.04 0.00 | -1.59 -1.66", "O5 | 0.26 -0.55 1.25 | -0.32 0.01 0.34 | 0.04 0.00 | -1.44 -1.48", "O6 | 1.74 -1.40 -2.23 | 0.13 -0.14 -0.25 | 0.03 0.00 | -1.63 -1.68", "O7 | 3.02 1.19 0.98 | 0.13 0.04 0.02 | 0.01 0.00 | -1.66 -1.65", "Si1 | 0.37 -1.77 -3.11 | 0.06 -0.03 -0.06 | 0.00 0.00 | 3.35 3.35"]}, "curves_in_HSE06": {"columns": "x | Q in u½Å | the cell's energy in eV above its own minimum, of Sn_Si–Cu_i(+2) | of Sn_Si–Cu_i(+1). Brackets mark a point that the curve leaves out, as one charge's electrons are changing their state there or before it, and a dash one that wasn't obtained.", "points": ["-0.61 | -4.92 | 2.702 | (4.535)", "-0.51 | -4.09 | 1.488 | (3.287)", "-0.38 | -3.10 | 0.663 | 2.350", "-0.27 | -2.16 | 0.261 | 1.779", "0.00 | 0.00 | 0.000 | 0.983", "0.12 | 1.01 | 0.033 | 0.734", "0.25 | 2.02 | 0.116 | 0.531", "0.38 | 3.03 | 0.233 | 0.367", "0.50 | 4.04 | 0.373 | 0.235", "0.62 | 5.05 | 0.530 | 0.134", "0.75 | 6.06 | 0.690 | 0.060", "0.88 | 7.07 | 0.847 | 0.015", "1.00 | 8.09 | 1.017 | 0.000", "1.35 | 10.90 | (1.553) | 0.125", "1.70 | 13.72 | – | 0.515", "2.05 | 16.54 | – | 1.209", "2.39 | 19.36 | – | 2.301"]}, "host_crystal": {"primitive_cell_Å": ["4.9192 0.0000 0.0000", "-2.4596 4.2602 0.0000", "0.0000 0.0000 5.4160"], "supercell_matrix": [[-2, 1, 0], [-2, -3, 0], [2, 1, 2]], "nearest_image_Å": 13, "means_over_directions_in_r²SCAN": {"optical_permittivity": 2.4, "static_permittivity": 4.5, "mean_longitudinal_optical_phonon_meV": 124}, "masses_of_one_band_and_valley_in_HSE06": {"electron": {"density_of_states": 0.49, "harmonic_mean": 0.49}, "hole": {"density_of_states": 4.2, "harmonic_mean": 3.0}}}, "notes_on_the_results": {"notes_with_values_in_HSE06_unless_they_name_another_method": ["In HSE06, DD-r²SCAN, HISS and r²SCAN an atom moves by over 0.6 Å, so one straight vibration describes the change only roughly.", "In r²SCAN an atom ended over 0.25 Å from its start, so the values are for another structure than HSE06's.", "In r²SCAN the level stops moving along the line before it reaches the conduction band. An excited state, which an extended curve may follow, or other motions could still take it there, so this doesn't show that electrons are captured slowly.", "A level that involves a strongly relaxed state can depend on the cell. "]}, "run_times": ["HSE06 relaxation and search for lower electronic states in our DFT code, 3 runs (145 atoms): 22 to 26 s each on one H100.", "HSE06 in our DFT code: both charges' relaxations, the points of both curves, and the searches for lower electronic states (145 atoms): 168 s on one H100.", "HSE06 relaxation of the perfect supercell, and band edges in the primitive cell, in our DFT code (144 atoms): 15 s on one H200.", "HSE06 electron–phonon couplings with the band edges in our DFT code (145 atoms): 125 s on one H100.", "DD-r²SCAN in our DFT code: both charges' relaxations, the points of both curves, and the searches for lower electronic states (145 atoms): 234 s on one H100.", "DD-r²SCAN relaxation of the perfect supercell, and band edges in the primitive cell, in our DFT code (144 atoms): 14 s on one H200.", "HISS in our DFT code: both charges' relaxations, the points of both curves, and the searches for lower electronic states (145 atoms): 221 s on one H100.", "HISS relaxation of the perfect supercell, and band edges in the primitive cell, in our DFT code (144 atoms): 24 s on one H200.", "r²SCAN in our DFT code: both charges' relaxations, the points of both curves, and the searches for lower electronic states (145 atoms): 858 s on 32 vCPUs (AMD EPYC 9755).", "r²SCAN relaxation of the perfect supercell, and band edges in the primitive cell, in our DFT code (144 atoms): 10 s on 32 vCPUs (AMD EPYC)."]}